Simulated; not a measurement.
{"formula": "WGe2", "space_group": "Pnma", "property": "phonon-limited electrical resistivity", "method": {"name": "Harmonic phonons and their coupling to the electrons by linear response in PBEsol, with spin–orbit coupling, and then the Boltzmann equation, whose result our own script scales to the converged plasma energy", "program": "dft", "known_error": "In our tests on 16 heavy metals it gave 0.6 to 1.3 times the measured resistivities, and typically 0.85 times."}, "notes": ["The mesh of phonons stands for a supercell 13 Å wide. The electrons' smearing of 0.4 eV, with which the phonons were calculated, can hide a weak charge-density wave. For the sums over the Fermi surface, the phonons and their coupling were interpolated onto a much denser mesh.", "The resistivity that is given without an axis is the inverse of the conductivity's mean over directions, the mean free path is a mean too, and the plasma energy a root mean square.", "In our tests on 19 superconductors, which were without spin–orbit coupling, λ in PBEsol missed the value inferred from experiment by a factor of 1.4 on average.", "It's in PBEsol since we don't run r²SCAN's linear response with spin–orbit coupling."], "caution": "Some of these results are doubtful; see the notes after them.", "values": {"resistivity_300K_microohm_cm": 47, "resistivity_by_axis_300K_microohm_cm": {"a": 65, "b": 36, "c": 48}, "resistivity_rise_300K_percent_per_K": 0.38, "resistivity_77K_microohm_cm": 6.0, "resistivity_of_8nm_wire_along_best_of_three_axes_300K_microohm_cm": 87, "current_weighted_mean_free_path_300K_nm": 15, "drude_lifetime_300K_fs": 44, "electronic_thermal_conductivity_by_wiedemann_franz_300K_W_per_m_K": 16, "plasma_energy_eV": 1.5, "plasma_energy_by_axis_eV": {"a": 1.3, "b": 1.8, "c": 1.5}, "root_mean_square_fermi_speed_1e6_m_per_s": 0.31, "states_of_both_spins_at_fermi_level_per_eV_per_atom": 0.15, "electron_phonon_coupling_lambda": 0.1, "transport_electron_phonon_coupling": 0.1, "phonon_energy_below_which_half_of_the_transport_coupling_lies_meV": 22, "phonon_energy_below_which_half_of_the_resistivity_at_77K_lies_meV": 16}, "structure": {"cell": {"a": 6.377, "b": 3.466, "c": 8.539}, "sites": [["W", "4c", 0.2486, 0.25, 0.1706], ["Ge", "4c", 0.0645, 0.25, 0.8685], ["Ge", "4c", 0.1337, 0.25, 0.4598]], "relaxed_in": "r²SCAN", "starting_structure": "a calculated one from the Materials Project"}, "ground_state": {"method": "r²SCAN", "program": "dft", "energy_above_hull_meV_per_atom": 69, "magnetic_order": "none"}, "notes_on_the_results": {"notes": ["The values aren't for the structure given, but for the one to which it relaxes again in PBEsol without spin–orbit coupling, where its volume is 1.1% smaller.", "The density of states is averaged over much less than 0.1 eV, and a mean over that range differs from it.", "In μΩ cm, the resistivity is 1207 times the transport coupling, λ_tr, over the square of the plasma energy in eV, times 0.94 for how fully 300 K excites the phonons, and times 0.93 for the rest: the current favours the states that scatter least, and the bands change within kT of the Fermi level. The rise with temperature and the value at 77 K are by Ziman's formula, which at 77 K lay 10 to 80% above the full Boltzmann equation in our tests.", "The wire is a square one along b, the best of three directions at right angles, whose walls scatter every electron diffusely. Wires in other directions may differ: in our two tests on cubic metals, they gave up to 7% more in NiAl, and about twice as much in ReO₃.", "The mean free path isn't scaled to the converged plasma energy, and its convergence with the mesh for the Fermi surface wasn't checked. With an eighth of the points on the mesh for the Fermi surface, the resistivity comes out 2% higher, and changes by up to 3% along single directions, and the wire's differs by under 1%. The full mesh's density of states is within 3% of the converged one. The phonons' own mesh wasn't refined. At q = (0, 0, 0.5), q = (0, 0.5, 0.5), q = (0.5, 0, 0) and q = (0.5, 0.5, 0) in the reciprocal axes of the cell that is given, where a distortion would double the primitive cell, the phonons are merely interpolated, so an instability there could be missed.", "The remaining notes are on the crystal's structure and ground state.", "Learned potentials relaxed some other structures of this formula and put them higher, and DFT didn't calculate them, so one may still be lower."]}, "run_times": {"this_property": ["PBEsol single point, 2 runs (12 atoms): 3 s (60 k-points) and 18 s (490 k-points) on 4 vCPUs.", "PBEsol relaxation (12 atoms, 192 k-points, 7 steps): 28 s on 4 vCPUs (Intel Xeon 6975P-C).", "PBEsol+SOC DFPT electron–phonon coupling with its ground state, Boltzmann resistivity and Eliashberg equations (12 atoms, 216 k-points, 8-point q-mesh, 4,096-point fine k- and q-mesh): 3.2 h on 60 vCPUs (Intel Xeon).", "Together these used 192 vCPU-hours."]}}